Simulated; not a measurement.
{"formula": "Ti5Au", "space_group": "Cmmm", "property": "Mössbauer parameters", "of": {"nucleus": "197Au"}, "method": {"name": "r²SCAN", "program": "dft", "known_error": "Those of linear gold(I) were 11 to 38% too small, and those of square-planar gold(III) up to 1.9 mm/s off, most of all where the measured one is near zero. These runs use the DFT code's usual PAW data, as the ground state did."}, "notes": ["The hyperfine field rests on the calculated magnetic order, leaves out its orbital and dipolar parts, which can be as large, and isn't given as a value. It has hardly been tested at this nucleus, and may be several times off.", "Spin–orbit coupling is left out, which can move the gradients at and beside Au. In our tests it moved some heavy elements' by next to nothing, and Bi's in Bi₂Se₃ by over half.", "The gradients are those of the magnetic state, whose order, uneven filling of the orbitals or slight distortion can give a site a gradient or an asymmetry that the structure's symmetry forbids.", "The line was fitted to shifts from −1.47 to +2.45 mm/s, so one outside that range may be further off.", "The remaining notes are on the crystal's structure and ground state.", "r²SCAN can give a metal moments that are too large, or that the real one lacks, and can choose the wrong order."], "structure": {"cell": {"a": 4.164, "b": 11.919, "c": 4.138}, "sites": [["Ti", "2a", 0, 0, 0], ["Ti", "4i", 0, 0.3263, 0], ["Ti", "4j", 0, 0.1669, 0.5], ["Au", "2c", 0.5, 0, 0.5]], "relaxed_in": "r²SCAN", "starting_structure": "a calculated one from the Alexandria database"}, "values": {"sites": {"Au": {"isomer_shift_mm_per_s": null, "quadrupole_splitting_mm_per_s": 0.78, "Vzz_1e21_V_per_m2": 6.78, "asymmetry": 0.7, "Vzz_axis": "along b", "contact_hyperfine_field_T": null}}}, "ground_state": {"method": "r²SCAN", "program": "dft", "energy_above_hull_meV_per_atom": 69, "magnetic_order": "antiferromagnetic"}, "notes_on_the_results": {"notes": ["The parameters are for atoms at rest. Velocities are for the γ ray of 77.3 keV. The splitting has the sign of eQVzz, for the ground level's tabulated quadrupole moment Q of +547 mb (Stone, IAEA, INDC(NDS)-0833, 2021).", "At Au the isomer shift comes out as +5.06 mm/s.", "At Au the calculation gives a contact hyperfine field of zero.", "By Löwdin's projections in the DFT code, Au's d orbitals hold 9.51 electrons, and dxy + dx²−y² − (dxz + dyz)/2 − dz² is −0.03, with z along the axis of Vzz. These counts move charge from anions to cations, so they compare only between sites with like neighbours, and to about 0.03 electron. A positive imbalance makes Vzz more positive, but uneven p orbitals, which aren't counted, often outweigh it.", "The isomer shift is against a source in Pt, from the density at the nucleus by a straight line that is fitted to the measured shifts of 12 sites. It misses those by nearly a fifth of their range, so the shift isn't given as a value."]}, "run_times": {"this_property": ["r²SCAN single point with electric field gradients (12 atoms, 968 k-points, spin-polarised): 2.0 min on 16 vCPUs (Intel Xeon).", "r²SCAN single point with electric field gradients on a coarser k-mesh as a check (12 atoms, 420 k-points, spin-polarised): 64 s on 16 vCPUs (Intel Xeon).", "r²SCAN single point (12 atoms, 420 k-points, spin-polarised): 39 s on 16 vCPUs (Intel Xeon).", "Together these used 60 vCPU-minutes."]}}